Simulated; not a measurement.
{"formula": "Ba2B6O9(OH)4", "space_group": "P2_1", "property": "relaxed structure and ground state", "method": {"name": "B3LYP", "program": "dft", "in_general": "The crystal is relaxed with density functional theory in a plane-wave PAW code, using B3LYP, a hybrid functional that was fitted to molecules, with a fifth of exact exchange, with spin. DFT starts from a learned potential's guess (PET-MAD or PET-OMat) where that lies near the starting structure, and from the starting structure too where the guess goes far. A few collinear magnetic orders are tried wherever a moment survives, and the relaxation keeps the starting symmetry unless such an order lowers it. All this is at 0 K, for perfectly ordered crystals, without zero-point energy, spin–orbit coupling, a Hubbard U or long-range dispersion forces. Here r²SCAN relaxes each crystal first and searches its magnetic orders. B3LYP then relaxes it again on a coarser k-mesh, and its energy is corrected to the usual mesh by the change that r²SCAN shows between the two. In HSE06, where we tested it, that leaves an error of about 2 meV per atom in an insulator, and up to 20 in a metal. Where both functionals give a crystal no moments and a gap of over 0.15 eV, and r²SCAN shows that the coarser mesh displaces its structure, that is corrected in the same way."}, "structure": {"cell": {"a": 6.961, "b": 8.787, "c": 8.62, "beta": 100.92}, "sites": [["Ba", "2a", 0.1952, 0, 0.2825], ["Ba", "2a", 0.244, 0.1445, 0.7652], ["H", "2a", 0.1752, 0.8056, 0.6045], ["H", "2a", 0.326, 0.5481, 0.7412], ["H", "2a", 0.3837, 0.8463, 0.0014], ["H", "2a", 0.4374, 0.2716, 0.2131], ["B", "2a", 0.0742, 0.3596, 0.0603], ["B", "2a", 0.1, 0.3674, 0.3669], ["B", "2a", 0.1376, 0.6391, 0.0498], ["B", "2a", 0.359, 0.5687, 0.412], ["B", "2a", 0.364, 0.4682, 0.9656], ["B", "2a", 0.4542, 0.2929, 0.4531], ["O", "2a", 0.0096, 0.5201, 0.0374], ["O", "2a", 0.0458, 0.2994, 0.2094], ["O", "2a", 0.0614, 0.7791, 0.0733], ["O", "2a", 0.0779, 0.8799, 0.5612], ["O", "2a", 0.1688, 0.5285, 0.3641], ["O", "2a", 0.2496, 0.2721, 0.4659], ["O", "2a", 0.2709, 0.4673, 0.7952], ["O", "2a", 0.2775, 0.3436, 0.0387], ["O", "2a", 0.3281, 0.6186, 0.0372], ["O", "2a", 0.4141, 0.7203, 0.4112], ["O", "2a", 0.4224, 0.9521, 0.0113], ["O", "2a", 0.4968, 0.7216, 0.6898], ["O", "2a", 0.4985, 0.9598, 0.5447]], "relaxed_in": "B3LYP", "starting_structure": "a measured one from the Crystallography Open Database", "before_relaxation": {"space_group": "P2_1", "cell": {"a": 6.828, "b": 8.706, "c": 8.441, "beta": 100.61}, "sites": [["Ba", "2a", 0.1963, 0, 0.2814], ["Ba", "2a", 0.2455, 0.1389, 0.7632], ["H", "2a", 0.159, 0.8218, 0.624], ["H", "2a", 0.297, 0.5288, 0.727], ["H", "2a", 0.3889, 0.854, 0.0228], ["H", "2a", 0.462, 0.2608, 0.221], ["B", "2a", 0.0717, 0.3537, 0.0576], ["B", "2a", 0.0959, 0.362, 0.3684], ["B", "2a", 0.1409, 0.6327, 0.0528], ["B", "2a", 0.3545, 0.5709, 0.4089], ["B", "2a", 0.3665, 0.4606, 0.962], ["B", "2a", 0.4591, 0.2935, 0.4518], ["O", "2a", 0.0081, 0.5165, 0.034], ["O", "2a", 0.0356, 0.294, 0.2084], ["O", "2a", 0.0648, 0.7745, 0.0808], ["O", "2a", 0.0788, 0.8725, 0.5539], ["O", "2a", 0.1614, 0.5272, 0.3617], ["O", "2a", 0.2514, 0.2695, 0.4657], ["O", "2a", 0.2666, 0.463, 0.7915], ["O", "2a", 0.2794, 0.3351, 0.0388], ["O", "2a", 0.3353, 0.6125, 0.0419], ["O", "2a", 0.4078, 0.7248, 0.4072], ["O", "2a", 0.4179, 0.9449, 0.0167], ["O", "2a", 0.4869, 0.7213, 0.6898], ["O", "2a", 0.4963, 0.963, 0.5476]]}}, "values": {"volume_Å3_per_atom": 10.35, "density_g_per_cm3": 3.54, "formation_energy_eV_per_atom": -2.444, "band_gap_eV": 7.26, "least_direct_gap_eV": 7.26, "magnetic_order": "none"}, "measured": ["Measured at an unlisted temperature: a = 6.828 Å, b = 8.706 Å, c = 8.441 Å and β = 100.61° (Wang et al., Inorganic Chemistry, 2012; COD 4328246). The relaxed volume is 5.0% larger. In the measured cell, the relaxed fractional coordinates put every atom but H within 0.09 Å of its measured place, and every H within 0.28 Å. A measured place of H is often rough, above all where it was found with X-rays, which hardly see H and put it too near the atom that it is bonded to."], "notes_on_the_results": {"notes": ["Relaxed Ba₂B₆O₉(OH)₄: space group P2_1, 50 atoms in the primitive cell, 10.35 Å³ per atom, 3.54 g/cm³", "Neighbours: Ba1 has 10 O at 2.69 to 3.20 Å [1 more O at 3.78 Å]. Ba2 has 11 O at 2.81 to 3.27 Å [1 more O at 3.67 Å]. H1 has 1 O at 0.96 Å, and faces 1 O at 2.34 Å (O–H···O 154°). H2 and H3 have 1 O at 0.97 Å, and face 1 O at 2.03 to 2.07 Å (O–H···O 163 to 166°). H4 has 1 O at 0.98 Å, and faces 1 O at 1.81 Å (O–H···O 169°). B1, B2, B5 and B6 have 4 O at 1.44 to 1.52 Å. B3 and B4 have 3 O at 1.36 to 1.39 Å. O1, O3, O6 and O10 have 2 B at 1.36 to 1.52 Å (118 to 123° apart) and 2 Ba at 2.69 to 3.13 Å. O2, O5, O8 and O9 have 2 B at 1.36 to 1.50 Å (113 to 129° apart) and 1 Ba at 2.85 to 3.15 Å. O4 and O11 have 1 H at 0.96 to 0.97 Å, 1 B at 1.47 to 1.49 Å and 2 Ba at 2.81 to 3.09 Å. O7 has 1 H at 0.97 Å, 1 B at 1.49 Å and 2 Ba at 2.85 and 3.20 Å. O12 has 1 H at 0.98 Å, 1 B at 1.48 Å and 1 Ba at 2.87 Å. O13 has 2 B at 1.38 and 1.50 Å (122° apart) and 2 Ba at 2.81 and 3.27 Å. The shortest Ba–B distance is 3.32 Å.", "DFT ends in this structure both from the starting structure and from a learned potential's guess. Those two relaxations were in r²SCAN, from whose result B3LYP went on.", "Formation energy: −2.444 eV per atom, from bcc Ba (space group Im-3m), H₂ molecules, α-rhombohedral B (space group R-3m) and O₂ molecules.", "Magnetism: no moments.", "r²SCAN had relaxed the crystal to 9.93 Å³ per atom.", "Band gap (B3LYP): 7.26 eV, direct, at Γ. On this structure r²SCAN's gap is 5.78 eV, and direct."]}, "run_times": {"this_calculation": ["The learned potential PET-MAD, first guess at the structure, which DFT may not use (50 atoms): 26 s on 4 vCPUs (AMD EPYC).", "r²SCAN single point, 4 runs (50 atoms): from 17 s (24 k-points, spin-polarised) to 82 s (90 k-points) on 16 vCPUs, summing to 2.6 min.", "r²SCAN single point (50 atoms, 8 k-points): 76 s on 4 vCPUs (Intel Xeon).", "r²SCAN relaxation, 2 runs (50 atoms): 13 s (12 k-points, 8 steps) and 30 s (24 k-points, 7 steps) on 16 vCPUs (AMD EPYC).", "B3LYP relaxation (50 atoms, 8 k-points, 8 steps): 77 s on 16 vCPUs (AMD EPYC).", "r²SCAN single point with band energies, 2 runs (50 atoms, 24 k-points): 26 s (bands at 56 k-points) and 28 s (bands at 15 k-points) on 16 vCPUs.", "B3LYP single point with band energies (50 atoms, 12 k-points, bands at 1 k-point): 57 s on 16 vCPUs (Intel Xeon).", "Together these used 1.8 vCPU-hours."]}}